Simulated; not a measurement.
{"formula": "K2BaPb3O8", "space_group": "R3m", "property": "relaxed structure and formation energy", "method": {"name": "r²SCAN", "program": "dft", "known_error": "On oxides and halides in our tests, it missed measured formation enthalpies by 0.07 eV per atom and volumes by 1% on average. Its competing phases and elements may have used any of our builds. Put on one zero, their energies agreed within 0.13 meV per atom in nine of ten, but about one magnetic run in fifty ended in another state."}, "notes": ["A learned potential took the relaxation's first steps, and DFT finished it. No distortion of lower symmetry was looked for, except any that an order of spins or orbitals brings, so the crystal may be unstable against one.", "The values with spin–orbit coupling rest on a further run, with no atom moved. All the others leave it out. In our tests on four compounds of Pb, formation energies lay 0.12 eV per atom below measured enthalpies on average without the coupling, and 0.03 below with it.", "The hull is built from a list of measured and predicted phases of these elements, in the same method. Most of those were relaxed by a learned potential and then loosely by DFT, which in a few left the potential's cell as it was.", "Without spin–orbit coupling, which lowers free atoms of Tl, Pb, Bi and Po, the cohesive energy is too high.", "A label such as K1 counts that element's sites, in the structure's order.", "The formation energy is relative to bcc K, bcc Ba, fcc Pb and O₂ molecules.", "Our list of phases has no other structure of this formula, so none was compared.", "The gap in r²SCAN is typically 20 to 30% too narrow, by our tests."], "structure": {"cell": {"a": 6.802, "c": 18.881}, "sites": [["K", "3a", 0, 0, 0], ["K", "3a", 0, 0, 0.3726], ["Ba", "3a", 0, 0, 0.6195], ["Pb", "9b", 0.1678, 0.8322, 0.831], ["O", "3a", 0, 0, 0.2303], ["O", "3a", 0, 0, 0.7659], ["O", "9b", 0.1496, 0.8504, 0.1069], ["O", "9b", 0.1865, 0.8135, 0.5583]], "relaxed_in": "r²SCAN", "before_relaxation": {"source": "a calculated one from the Alexandria database", "space_group": "R3m", "cell": {"a": 6.92, "c": 19.055}, "sites": [["K", "3a", 0, 0, 0], ["K", "3a", 0, 0, 0.3739], ["Ba", "3a", 0, 0, 0.6183], ["Pb", "9b", 0.168, 0.832, 0.8308], ["O", "3a", 0, 0, 0.2307], ["O", "3a", 0, 0, 0.765], ["O", "9b", 0.1497, 0.8503, 0.1065], ["O", "9b", 0.1868, 0.8132, 0.5585]]}}, "values": {"formation_energy_eV_per_atom": -1.444, "energy_above_hull_meV_per_atom": 74, "cohesive_energy_eV_per_atom": 3.94, "band_gap_eV": 1.31, "gap_is_direct": false, "least_direct_gap_eV": 1.49, "density_g_per_cm3": 6.35, "volume_Å3_per_atom": 18.01, "magnetic_order": "none", "formation_energy_with_spin_orbit_eV_per_atom": -1.391, "band_gap_with_spin_orbit_eV": 1.34, "least_direct_gap_with_spin_orbit_eV": 1.5, "dimensions_of_bonding": 3, "is_polar": true, "nearest_neighbours_Å": {"Pb–O": 2.16, "Ba–O": 2.48, "K–O": 2.51}, "neighbours": {"K1": "6 O at 2.68 Å", "K2": "4 O (3 at 2.51 and 1 at 2.69 Å) [KO₄, with angles of 97 and 121°]", "Ba": "4 O (3 at 2.48 and 1 at 2.76 Å) [BaO₄ tetrahedron, uneven bonds, angles 100 to 118°]", "Pb": "6 O at 2.16 to 2.33 Å [PbO₆ octahedron, angles 81 to 99°]", "O1": "3 Pb at 2.31 Å and 1 K at 2.69 Å", "O2": "3 Pb at 2.33 Å and 1 Ba at 2.76 Å", "O3": "2 Pb at 2.16 Å (103° apart) and 2 K at 2.51 and 2.68 Å", "O4": "2 Pb at 2.19 Å (103° apart), 1 Ba at 2.48 Å and 1 K at 2.68 Å"}, "shortest_distances_of_other_pairs_Å": {"Pb–Pb": 3.38, "K–Pb": 3.67, "K–K": 4.0}, "lowest_mixture_of_other_formulas": [{"formula": "K2Pb3O7", "space_group": "Pnma", "share_of_atoms": 0.429, "formation_energy_eV_per_atom": -1.245, "structure_is_by_analogy": true}, {"formula": "BaPbO3", "space_group": "Imma", "share_of_atoms": 0.357, "formation_energy_eV_per_atom": -1.915, "structure_is_from": "the Materials Project"}, {"formula": "K2PbO3", "space_group": "P6_3/mcm", "share_of_atoms": 0.214, "formation_energy_eV_per_atom": -1.402, "structure_is_from": "the Materials Project"}], "energy_above_that_mixture_meV_per_atom": 74}, "notes_on_the_results": {"notes": ["Through its 4 O, Ba shares corners with 9 Pb. Through its 6 O, Pb shares edges with 4 Pb, and corners with 3 Ba. That count leaves out K.", "No moments survive from a start with parallel spins.", "The band gap is indirect, from a point near k = (0.23, 0.39, 1) to Γ. The least direct gap lies at Γ. Here k is in the reciprocal axes of the conventional cell."]}, "run_times": {"relaxation_and_ground_state": ["The learned potential PET-MAD, first guess at the structure, which DFT may not use (14 atoms): 9 s on 4 vCPUs (AMD EPYC).", "r²SCAN single point, 3 runs (14 atoms): from 9 s (3×3×3 k-mesh) to 23 s (196 k-points) on 4 vCPUs (Intel Xeon), summing to 51 s.", "r²SCAN relaxation (14 atoms, 50 k-points, 5 steps): 18 s on 4 vCPUs (Intel Xeon).", "r²SCAN single point with band energies, 2 runs (14 atoms, 50 k-points): 16 s (bands at 17 k-points) and 22 s (bands at 33 k-points) on 4 vCPUs (Intel Xeon).", "r²SCAN+SOC single point with band energies (14 atoms, 3×3×3 k-mesh, bands at 10 k-points): 7 s on 16 vCPUs (AMD EPYC).", "Together these used 9.6 vCPU-minutes."]}}